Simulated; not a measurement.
{"formula": "KBiGeTe3", "space_group": "P3m1", "property": "effective masses", "method": {"name": "r²SCAN+rVV10 without spin–orbit coupling or phonons, as the bare bands' conductivity masses, averaged over each edge's carriers at 300 K", "program": "The DFT code and BoltzTraP2 26.3.1", "known_error": "In our tests on two lead chalcogenides, of whose gaps spin–orbit coupling takes much, masses without it were about four times the measured ones or more."}, "notes": ["A carrier's mass is the harmonic mean over directions.", "The distance to the next band is the least at one k-point, among the states within 0.1 eV of the edge.", "Coordinates of k are in the reciprocal axes of the conventional cell.", "The remaining notes are on the crystal's structure and ground state.", "The ground state's two gaps alone don't show whether spin–orbit coupling has inverted the bands.", "Without spin–orbit coupling, the gap in r²SCAN+rVV10 of a compound of Pb, Bi or Po can be far wider than the real one, as it is in PbTe and Bi₂Te₃.", "With spin–orbit coupling a gap in r²SCAN+rVV10 is usually too narrow, unless the bands are inverted, so it needn't be nearer the real one than the gap without."], "caution": "Some of these results are doubtful; see the notes after them.", "structure": {"cell": {"a": 4.393, "c": 11.84}, "sites": [["K", "1a", 0, 0, 0], ["Bi", "1b", "1/3", "2/3", 0.3575], ["Ge", "1c", "2/3", "1/3", 0.6764], ["Te", "1a", 0, 0, 0.5131], ["Te", "1b", "1/3", "2/3", 0.7967], ["Te", "1c", "2/3", "1/3", 0.2017]], "relaxed_in": "r²SCAN+rVV10", "starting_structure": "a calculated one, made by putting other elements into a structure from the Materials Project or the Crystallography Open Database and relaxing it with the learned potential PET-OMat"}, "values": {"electron_mass_mₑ": 0.26, "electron_masses_by_direction_mₑ": {"in the ab plane": 0.18, "along c": 14}, "electron_density_of_states_mass_mₑ": 0.68, "effective_density_of_conduction_states_at_300_K_per_cm3": 1.4e+19, "conduction_bottom_at": "Γ", "distance_to_the_next_conduction_band_eV": 0.19, "hole_mass_mₑ": 1.1, "hole_masses_by_direction_mₑ": {"in the ab plane": 0.81, "along c": 3.7}, "hole_density_of_states_mass_mₑ": 5.8, "effective_density_of_valence_states_at_300_K_per_cm3": 3.5e+20, "valence_top_at": "near k = (0.1, 0.1, 0.5)", "distance_to_the_next_valence_band_eV": 0.23}, "ground_state": {"method": "r²SCAN+rVV10", "program": "dft", "energy_above_hull_meV_per_atom": 35, "magnetic_order": "none"}, "notes_on_the_results": {"notes": ["Spin–orbit coupling, which is left out, takes much of HSE06's gap, so the real masses may be far from these, and even several times lighter."]}, "run_times": {"this_property": ["r²SCAN+rVV10 single point with band energies, 3 runs (6 atoms, 54 k-points): from 12 s (bands at 1 k-point) to 29 s (bands at 120 k-points) on 4 vCPUs (Intel Xeon), summing to 58 s.", "r²SCAN+rVV10 single point with band energies, 4 runs (6 atoms, 54 k-points): from 15 s (bands at 259 k-points) to 42 s (bands at 236 k-points) on 16 vCPUs (Intel Xeon), summing to 1.8 min.", "BoltzTraP2, band interpolation and Boltzmann transport (6 atoms, 5 bands, 625 irreducible k-points): 38 s on 4 vCPUs (Intel Xeon).", "Together these used 35 vCPU-minutes."]}}